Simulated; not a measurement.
{"formula": "MgZnSe2", "space_group": "Pmc2_1", "property": "dielectric response", "method": {"name": "r²SCAN perturbation theory for the field, and r²SCAN+rVV10 finite displacements for the vibrations, at 0 K", "program": "dft", "known_error": "In our tests against measurements, in r²SCAN, electronic permittivities of main-group and closed-shell compounds were typically 4% too high (65 crystals), and static ones under 20 were 4% off (85, mostly measured at room temperature)."}, "notes": ["The indices and the reflectance, at normal incidence, hold well below the gap and above the vibrations, and the polarisability is by Clausius and Mossotti's relation. A single permittivity is a mean over directions, and the single index and the reflectance follow from the mean electronic permittivity. The principal indices are listed lowest first, and the birefringence is their spread.", "Tensors have x along a and y in the plane of a and b, and a Born tensor is that of the atom at its site's listed position, with a row for each direction of the field. An element's sites are numbered in the structure's order.", "The listed frequencies are harmonic, at Γ and transverse, with each degenerate set given once. Stability away from Γ wasn't calculated.", "The static permittivity is for a cell that keeps its shape, so it leaves out any part from a piezoelectric strain.", "The remaining notes are on the crystal's structure and ground state.", "The gap in r²SCAN+rVV10 is typically 20 to 30% too narrow, by our tests."], "values": {"static_permittivity": 7.9, "electronic_permittivity": 5.16, "ionic_permittivity": 2.74, "refractive_index": 2.27, "principal_refractive_indices": [2.251, 2.281, 2.283], "birefringence": 0.032, "reflectance_below_the_gap": 0.151, "electronic_polarisability_Å3_per_formula_unit": 13.5, "static_permittivity_tensor": [[7.97, 0, 0], [0, 7.61, 0], [0, 0, 8.11]], "electronic_permittivity_tensor": [[5.2, 0, 0], [0, 5.07, 0], [0, 0, 5.21]], "born_charges_e": [{"site": "Mg", "mean": 1.93, "tensor": [[1.75, 0, 0], [0, 2.06, 0.05], [0, -0.17, 1.99]]}, {"site": "Zn", "mean": 2.0, "tensor": [[2.14, 0, 0], [0, 1.8, 0.05], [0, -0.17, 2.05]]}, {"site": "Se1", "mean": -2.02, "tensor": [[-2.2, 0, 0], [0, -1.92, -0.09], [0, -0.02, -1.93]]}, {"site": "Se2", "mean": -1.91, "tensor": [[-1.69, 0, 0], [0, -1.94, -0.1], [0, -0.03, -2.12]]}], "infrared_active_frequencies_cm-1": [55, 73, 82, 98, 151, 174, 177, 193, 195, 207, 212, 212, 275, 289, 291, 294, 299], "permittivity_that_each_adds": [0.0, 0.03, 0.0, 0.04, 0.01, 0.01, 0.02, 0.54, 0.1, 0.28, 0.15, 0.37, 0.28, 0.35, 0.1, 0.16, 0.29], "other_optical_frequencies_cm-1": [50, 57, 191, 289], "highest_polar_longitudinal_frequency_cm-1": 336}, "structure": {"cell": {"a": 4.081, "b": 7.11, "c": 6.685}, "sites": [["Mg", "2a", 0, 0.1706, 0], ["Zn", "2b", 0.5, 0.3363, 0.4994], ["Se", "2a", 0, 0.1738, 0.3841], ["Se", "2b", 0.5, 0.3436, 0.8662]], "relaxed_in": "r²SCAN+rVV10", "starting_structure": "a calculated one from the Alexandria database"}, "ground_state": {"method": "r²SCAN+rVV10", "program": "dft", "energy_above_hull_meV_per_atom": 27, "magnetic_order": "none"}, "notes_on_the_results": {"notes": ["Of the 2.74 that the ions add to the mean permittivity, 0.54 comes from the vibration at 193 cm⁻¹ (kinetic energy 54% Se and 46% Zn), 0.37 from that at 212 cm⁻¹ (59% Se and 40% Zn) and 0.35 from that at 289 cm⁻¹ (75% Mg and 25% Se). The polar vibrations' mean frequency, weighted by what each adds and taken over inverse squares, is 230 cm⁻¹. That leaves out those under 177 cm⁻¹, which together add only 0.09.", "The lowest optical vibration's kinetic energy is 50% Zn and 50% Se, and the highest one's 86% Mg and 13% Se."]}, "run_times": {"this_property": ["r²SCAN+rVV10 finite-difference Γ-point phonons with their ground state (8 atoms, 90 k-points): 51 s on 16 vCPUs (AMD EPYC).", "r²SCAN DFPT permittivity and Born charges with their ground state (8 atoms, 90 k-points, further k-points of its own for the field's response): 32 s on 16 vCPUs (AMD EPYC).", "Together these used 22 vCPU-minutes."]}}